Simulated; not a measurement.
{"title": "A matched pair for the selective deposition of Mo: MoCl₅, with pyrrole as the inhibitor, on TiN(100) and on SiO₂", "precursor": "MoCl₅ [molybdenum pentachloride]", "inhibitor": "pyrrole", "co-reactant": "H₂ [hydrogen]", "series": ["Selective deposition: each precursor, after pyrrole, on two surfaces. The first is bare TiN(100), and the second is amorphous SiO₂ with 4.1 OH per nm²", "Selective deposition: MoCl₅ [molybdenum pentachloride], after each inhibitor, on two surfaces. The first is bare TiN(100), and the second is amorphous SiO₂ with 4.1 OH per nm²"], "method": "Plane-wave PAW DFT, on periodic slabs. Learned potentials quenched any glass and proposed the poses and paths, and r²SCAN+rVV10 refined the lowest, so it gives the structures, bond lengths and charges. The other functionals' energies are single points on those structures, with hybrids only where the slab has a gap. A lower pose or path may exist, and only a few sorts of first reaction were searched. On a layer those were up to three sorts at what is left of the surface, and one attack on the inhibitor.", "known_errors": "Such calculations failed our test of whether they predict a measured selectivity. A kinetic rule, which we fixed beforehand, turned their energies into a call of growth on one surface, on the other, or with no selectivity. It was right for 22 of 50 published cases (44%), where always saying “no selectivity” is right for 25. Of the 25 selective cases it got 6 and had 3 backwards, and it called 9 of the other 25 selective. Where all the functionals agreed it was right for 19 of 38. On 24 further cases it got 11, as does that same guess. This tests the slabs, the energies and that rule together, and says nothing of any one energy's accuracy. The simpler comparisons of rates that are given here weren't tested themselves, and neither they nor the methods' agreement should be read as a forecast of whether or where a film grows. Each surface is one small, ideal patch, which is taken to stay as it is. A rate is that of the most reactive site that was found, however scarce, so a face with few such sites can seem as reactive as one with many. Steps, grain boundaries, dirt, later reactions, the precursor's decomposition in the gas and the growth of nuclei are left out, so a ratio of first steps' rates isn't a film's selectivity. This method's transition states missed our check against measurements: r²SCAN+rVV10 put 18 of 19, mostly of small molecules on silicon and metals, lower against the gas than experiments do, and was off by 0.38 eV on average (76% of their mean size, or 3.7 decades in a rate at 250 °C), and rev-vdW-DF2 by 0.30 eV (59%). A second check judged r²SCAN+rVV10's mean errors by pass marks that we fixed beforehand. Its measurements are mostly of small molecules, and its desorptions mostly of weakly bound ones, near 200 K. The 55 free-energy barriers to desorption from metals were 22% off, mostly too high, which passes, but is no better than guessing one value for all (rev-vdW-DF2 was 30% off, mostly too low, and misses). Without Au and Ag r²SCAN+rVV10's error is 32%, which would miss. The 31 on bare oxides and graphite were 18% off, which passes (rev-vdW-DF2 was 29% off, and misses). The 20 prefactors of desorption were 1.5 decades off, mostly too high, which only just passes, but is no better than guessing one value for all. The 16 free-energy barriers to a first reaction on metals were 26% off, mostly too low, which misses (rev-vdW-DF2 was 26% off, mostly too low, and misses). The 14 free-energy barriers to a layer's decomposition on metals were 51% off, mostly too high, which misses, and is no better than guessing one value for all (rev-vdW-DF2 was 50% off, and misses). The worst was four times too high, in a perfect layer that left its fragments no free site, and 3 more layers gave no value. The 10 chances that a precursor reacts at a collision were 4.2 decades off, too high in 8, which misses, and is no better than guessing one value for all (rev-vdW-DF2 was 4.0 decades off, too high in 8, and misses). About half of those references are our estimates from the dose that saturates a face, whereas the calculation is for its best site. The 12 chances that H₂ or CH₄ reacts at a collision with a metal were 1.6 decades off, too high in 12, which passes (rev-vdW-DF2 was 1.0 decades off, too high in 10, and passes). The 43 full layers' densities were 27% off, which misses. On metals the outcome was right for 42 of 43 molecules that react on heating, and 18 of 27 that leave whole, which misses. Another 5 of its slowest cases hadn't ended. No rate was checked for a precursor of Mo, Ru or Hf, on a native oxide, or for any precursor on a layer. The SiO₂ slab isn't in its lowest form. The values here count from the slab as it was prepared, unless they say otherwise.", "definitions": "Energies are electronic ones, in eV, with no zero-point term. A binding energy, a top and a reaction energy count from the surface and the molecule apart, and are negative where they lie lower. A reaction's top is its highest saddle, or what stands in for one, and its products may lie higher still. Its barrier is that top above the whole molecule's bound state, as it's given. No barrier was searched between that state and the gas or a path's start, so the desorption barrier is taken as the binding's size. A reaction's values are those of the site where its path was followed, and its product may lie lower at another. A table of the fastest reaction's rates takes each method's own fastest at each temperature. But on a layer each reaction's way in from the gas was followed too, and gives the top where it's the harder step. A layer's loss counts from the intact layer, with any co-reactant apart. It's that of one of the better-held molecules, so a weaker one may go sooner, and the last ones later. A method that has no value for it is given r²SCAN+rVV10's in the fates. Those and the uptakes are a freshly dosed layer's, before any co-reactant. A star marks what is bound to the surface, and ·H a molecule or ligand that has taken up a hydrogen.", "rates": {"about": "Rates are by transition-state theory, from each named method's energies on r²SCAN+rVV10's structures, with a value for each temperature. The spread is the range of the methods' logarithms. rev-vdW-DF2 and optB88-vdW are close kin, so their agreement shows little. Gases are ideal, with their translation, rigid rotation, symmetry number and spin. Calculated vibrations are r²SCAN+rVV10's harmonic ones, of the whole molecule and of the surface's light atoms that it engages. A small imaginary one counts as real, and any under 50 cm⁻¹ is raised to that. Vibrations from the clean face are r²SCAN+rVV10's harmonic ones for the same sort of state without the inhibitor, so they leave out any entropy that crowding takes. Estimated vibrations come from a rule of ours, which turns a gas's rigid motions into soft vibrations and is fitted to calculated ones, so their prefactors are only typical ones. On 919 calculated states, most of them outside that fit, it misses the free energy's thermal part by 12% on average (about 13-fold in a rate at 280 °C), and by far more with bulky ligands, so it's shifted to match a like calculated state where there is one. Every site is taken to cover 0.2 nm², to match the calculated one, to ignore its neighbours and to trap each molecule that strikes it while it's empty. Desorption follows from that by detailed balance. “At once” marks a constant over kT/h, about 10¹³ s⁻¹, where this theory fails and no spread is given. A reaction's rate is how fast an unreacted site is converted for good, if that were its only reaction. A product can fall back until its by-product leaves, or until a further step uses it up, which is assumed to take a second. Only the time that a site spends unreacted is counted, so a rate can exceed that step's. A layer's group that leaves as a molecule counts as lost only once it's in the gas. An H atom that splits off an arriving molecule on a metal is assumed not to return. The rate includes the wait for a molecule, so it can't exceed the collisions, and methods that all reach that limit may still differ on the barrier. Tunnelling, other conformers and a weakly bound molecule's free gliding are left out, so the spread isn't the whole error. These are single steps on an ideal face, and not rates of growth.", "celsius": [250, 400, 550], "pressures_Pa": {"precursor": 10, "inhibitor": 100, "co-reactant": 100}}, "surfaces": {"TiN(100)": {"is": "bare TiN(100)", "work_function_eV": {"r²SCAN+rVV10": 2.79}}, "SiO₂": {"is": "amorphous SiO₂ with 4.1 OH per nm²", "note": "This is one patch of 1.5 nm² of one glass, whose sites differ from each other and from other patches'. It has strained small rings, and hollows about 5 Å deep.", "slab's_band_edges_from_the_vacuum_eV": {"r²SCAN+rVV10": {"highest_filled": -8.15, "lowest_empty": -1.93}, "HSE06-D3(BJ)": {"highest_filled": -9.09, "lowest_empty": -1.75}}}}, "precursor_on_the_clean_surfaces": {"TiN(100)": {"cell": "1.16 nm², 104 atoms before the gas, 3×3 k-points and 510 eV", "whole_molecule": {"held_by": "4 bonds between its Cl and the face's Ti and 1 bond between its Mo and the face's N", "shortest_distances_Å": {"its Cl to the face's Ti": 2.42, "its Mo to the face's N": 2.23}, "its_most_stretched_bond": "Mo–Cl, by 10%", "bader_charge_of_the_bound_molecule_e": -1.43, "binding_energy_eV": {"r²SCAN+rVV10": -6.57, "rev-vdW-DF2": -5.69, "optB88-vdW": -5.89, "spread": "0.88 eV (13%)"}, "vibrations": "calculated", "desorption": {"log10_prefactor_per_second_at_400_C": 18.9, "log10_rate_constant_per_second": {"r²SCAN+rVV10": [-43.1, -29.3, -20.5], "rev-vdW-DF2": [-34.6, -22.7, -15.1], "optB88-vdW": [-36.6, -24.2, -16.4], "spread": [8.5, 6.6, 5.4]}}}, "fastest_reaction_by_r²SCAN+rVV10_at_400_C": {"equation": "MoCl₅ → MoCl₄* + Cl*", "doubts": ["Some of these results are doubtful; see the notes after them."], "sort": "scission of its Mo–Cl bond", "lengths_at_its_top_Å": {"Mo–Cl, parting": 3.46}, "bader_charge_of_the_gas's_atoms_at_its_end_e": -1.78, "reaction_energy_eV": {"r²SCAN+rVV10": -6.79, "rev-vdW-DF2": -5.97, "optB88-vdW": -6.19, "spread": "0.82 eV (12%)"}, "vibrations": "calculated", "log10_prefactor_per_second_at_400_C": 12.8, "notes_on_the_results": {"doubts": ["By r²SCAN+rVV10 at 400 °C its product mostly falls back, so its rate rests on the assumed further step, and would be higher if that is quicker."]}}}, "SiO₂": {"cell": "1.45 nm², 101 atoms before the gas, 1×1 k-points and 540 eV", "whole_molecule": {"held_by": "1 bond between its Mo and the face's O and 1 hydrogen bond between its Cl and the face's H", "shortest_distances_Å": {"its Mo to the face's O": 2.28, "its Cl to the face's H": 2.11}, "bader_charge_of_the_bound_molecule_e": -0.04, "binding_energy_eV": {"r²SCAN+rVV10": -1.08, "rev-vdW-DF2": -0.9, "optB88-vdW": -1.18, "HSE06-D3(BJ)": -1.15, "spread": "0.28 eV (26%)"}, "vibrations": "calculated", "desorption": {"log10_prefactor_per_second_at_400_C": 17.6, "log10_rate_constant_per_second": {"r²SCAN+rVV10": [8.3, 10.4, 11.7], "rev-vdW-DF2": [10.0, 11.7, 12.8], "optB88-vdW": [7.4, 9.7, 11.1], "HSE06-D3(BJ)": [7.6, 9.9, 11.3], "spread": [2.0, 1.7]}}}, "fastest_reaction_by_r²SCAN+rVV10_at_400_C": {"equation": "O–H* + MoCl₅ → O–MoCl₄* + HCl", "doubts": ["Some of these results are doubtful; see the notes after them."], "sort": "exchange of its Cl with the face's O–H", "lengths_at_its_top_Å": {"O–H, parting": 1.83, "H–Cl, forming": 1.31, "Mo–O, forming": 1.96}, "reaction_energy_with_the_by_product_in_the_gas_eV": {"r²SCAN+rVV10": -0.2, "rev-vdW-DF2": -0.15, "optB88-vdW": -0.4, "HSE06-D3(BJ)": -0.35, "spread": "0.25 eV (125%)"}, "the_same_with_the_product_settled_to_a_lower_form_which_the_rates_do_not_use_eV": {"r²SCAN+rVV10": -0.67, "rev-vdW-DF2": -0.5, "optB88-vdW": -0.65, "HSE06-D3(BJ)": -0.72, "spread": "0.22 eV (33%)"}, "desorption_barrier_of_the_by_product_eV": {"r²SCAN+rVV10": 0.34, "rev-vdW-DF2": 0.31, "optB88-vdW": 0.4, "HSE06-D3(BJ)": 0.37, "spread": "0.09 eV (26%)"}, "vibrations": "calculated", "log10_prefactor_per_second_at_400_C": 13.3, "notes_on_the_results": {"doubts": ["Another proposed path, which might be lower, came to nothing in DFT."]}}, "other_reactions": [{"equation": "MoCl₅ → MoCl₄* + Cl*", "no_result": "DFT followed it, but its top, its product or its rate was unsound, so its values are left out. As calculated it wasn't clearly faster than those that are given, though it might be."}]}}, "inhibitor_on_the_clean_surfaces": {"TiN(100)": {"cell": "1.16 nm², 104 atoms before the gas, 3×3 k-points and 510 eV", "whole_molecule": {"held_by": "no bond or hydrogen bond, going by distances", "shortest_distances_Å": {"its C to the face's Ti": 2.96}, "bader_charge_of_the_bound_molecule_e": 0.01, "binding_energy_eV": {"r²SCAN+rVV10": -0.8, "rev-vdW-DF2": -0.67, "optB88-vdW": -0.77, "spread": "0.13 eV (16%)"}, "vibrations": "calculated", "desorption": {"log10_prefactor_per_second_at_400_C": 15.8, "log10_rate_constant_per_second": {"r²SCAN+rVV10": [9.4, 10.9, 11.8], "rev-vdW-DF2": [10.7, 11.9, 12.6], "optB88-vdW": [9.7, 11.1, 11.9], "spread": [1.3, 1.0, 0.8]}}}, "fastest_reaction_by_r²SCAN+rVV10_at_400_C": {"equation": "pyrrole → NC₄H₄* + H*, by N–H scission, with the H going to the face's N", "doubts": ["Some of these results are doubtful; see the notes after them."], "sort": "scission of its N–H bond at the face's N", "lengths_at_its_top_Å": {"N–H, parting": 1.37, "H–N, forming": 1.22}, "bader_charge_of_the_gas's_atoms_at_its_end_e": -0.34, "reaction_energy_eV": {"r²SCAN+rVV10": -0.58, "rev-vdW-DF2": -0.33, "optB88-vdW": -0.45, "spread": "0.25 eV (43%)"}, "vibrations": "calculated", "log10_prefactor_per_second_at_400_C": 12.6, "notes_on_the_results": {"doubts": ["By r²SCAN+rVV10 at 400 °C its H could return within a second, so its rate holds only if that H is carried off."]}}, "other_reactions": [{"equation": "pyrrole → C₄H₄N* + H*, by C–H scission, with the H going to the face's N", "r²SCAN+rVV10": {"reaction_energy_eV": 0.3}, "notes_on_the_results": {"doubts": ["At 400 °C its product mostly falls back."]}}, {"equation": "pyrrole → C₄H₄N* + H*, by C–H scission, on the face's metal atoms", "r²SCAN+rVV10": {"reaction_energy_eV": -0.11}}]}, "SiO₂": {"cell": "1.45 nm², 101 atoms before the gas, 1×1 k-points and 540 eV", "whole_molecule": {"held_by": "1 hydrogen bond between its H and the face's O", "shortest_distances_Å": {"its H to the face's O": 1.99}, "bader_charge_of_the_bound_molecule_e": 0.05, "binding_energy_eV": {"r²SCAN+rVV10": -0.9, "rev-vdW-DF2": -0.86, "optB88-vdW": -1.03, "HSE06-D3(BJ)": -0.96, "ωB97M-V": -0.9, "spread": "0.17 eV (19%)"}, "vibrations": "calculated", "desorption": {"log10_prefactor_per_second_at_400_C": 16.0, "log10_rate_constant_per_second": {"r²SCAN+rVV10": [8.6, 10.3, 11.3], "rev-vdW-DF2": [9.0, 10.6, 11.5], "optB88-vdW": [7.4, 9.3, 10.5], "HSE06-D3(BJ)": [8.0, 9.8, 10.9], "ωB97M-V": [8.7, 10.3, 11.3], "spread": [1.6, 1.3, 1.0]}}}, "fastest_reaction_by_r²SCAN+rVV10_at_400_C": {"equation": "OH* + pyrrole → NC₄H₄* + H₂O", "doubts": ["Its top is the highest structure on the lowest way through all that DFT's search calculated, and may be no true saddle.", "Some of these results are doubtful; see the notes after them."], "sort": "condensation of its N–H with the face's O–H group", "lengths_at_its_top_Å": {"N–H, parting": 1.44, "Si–O, parting": 1.74, "H–O, forming": 1.1, "Si–N, forming": 2.23}, "vibrations": "calculated", "log10_prefactor_per_second_at_400_C": 11.7, "notes_on_the_results": {"doubts": ["An approximate top stands in for its transition state, so its rate is rough."]}}, "other_reactions": [{"equation": "pyrrole → NC₄H₄* + H*, by N–H scission, opening one of the face's Si–O bonds", "r²SCAN+rVV10": {"reaction_energy_eV": -0.05}, "notes_on_the_results": {"doubts": ["At 400 °C its product mostly falls back."]}}]}}, "inhibitor_layers": {"TiN(100)": {"form": "a layer of C₄H₄N from pyrrole, held by N–Ti bonds (pyrrole → C₄H₄N* + ½ H₂)", "molecules_in_the_cell": 7, "molecules_per_nm2": 3.9, "height_Å": 4.4, "bonds_to_the_face": {"C–Ti": {"for_each_molecule": 0.4}, "N–Ti": {"for_each_molecule": 1.0, "mean_Å": 2.07}}, "share_of_the_face_hidden_from_above": 0.86, "widest_opening_from_above_Å": 1.8, "widest_opening_with_one_missing_Å": 3.9, "energy_of_adding_the_first_eV": {"r²SCAN+rVV10": -1.28, "rev-vdW-DF2": -1.03, "optB88-vdW": -1.18, "spread": "0.25 eV (20%)"}, "loss_by_H₂": {"equation": "C₄H₄N* + H₂ → pyrrole + H*", "doubts": ["Some of these results are doubtful; see the notes after them."], "reaction_energy_with_the_by_product_in_the_gas_eV": {"r²SCAN+rVV10": 1.05, "rev-vdW-DF2": 0.96, "optB88-vdW": 1.14, "spread": "0.18 eV (17%)"}, "vibrations": "calculated", "log10_rate_per_molecule_per_second": {"r²SCAN+rVV10": [-4.5, -1.6], "rev-vdW-DF2": [-4.9, -3.0, -1.8], "optB88-vdW": [-5.0, -3.1, -1.9]}, "notes_on_the_results": {"doubts": ["A path with a saddle 0.15 eV lower was passed over, for its poorer product or its other stages.", "This is of H₂'s binding. The face has rearranged under the bound molecule, in that 1 of its Ti–C bonds parted. The binding includes that, and no barrier to it was searched for."]}}}, "SiO₂": {"form": "a layer of C₄H₄N from pyrrole, held by N–Si bonds, in place of some of the face's OH (pyrrole + OH* → C₄H₄N* + H₂O)", "molecules_in_the_cell": 4, "molecules_per_nm2": 2.8, "height_Å": 2.8, "bonds_to_the_face": {"N–Si": {"for_each_molecule": 1.0, "mean_Å": 1.72}}, "share_of_the_face_hidden_from_above": 0.57, "widest_opening_from_above_Å": 4.4, "widest_opening_with_one_missing_Å": 6.9, "face's_protons_left_in_the_cell": {"O–H": 2}, "energy_of_adding_the_first_eV": {"r²SCAN+rVV10": 0.33, "rev-vdW-DF2": 0.31, "HSE06-D3(BJ)": 0.24, "ωB97M-V": 0.29}, "notes_on_the_results": {"doubts": ["By r²SCAN+rVV10 this form wouldn't be taken up in 100 s at 100 Pa and then stay for a second, between 100 and 300 °C, so the layer may not form.", "At 200 °C, with the inhibitor at 100 Pa and what it gives off at 0.1 Pa, this layer's free energy is about 1.1 eV a cell above that of the clean face, by r²SCAN+rVV10 and a lone molecule's thermal terms. So it would fill only with more of the inhibitor, or less of that gas."]}}}, "precursor_on_a_full_layer": {"TiN(100)": {"cell": "1.78 nm², with 223 atoms in the slab and its layer, 2×2 k-points and a cutoff of 510 eV", "whole_molecule": {"held_by": "bonding of its Cl to the face's Ti and bonding of its Mo to an inhibitor's N", "shortest_distances_Å": {"its Mo to an inhibitor's N": 2.32, "its Cl to the face's Ti": 2.39}, "height_of_its_Mo_above_the_undisturbed_layer's_highest_heavy_atom_Å": -0.4, "bader_charge_of_the_bound_molecule_e": -0.94, "binding_energy_eV": {"r²SCAN+rVV10": -2.27, "rev-vdW-DF2": -1.61, "optB88-vdW": -1.97, "spread": "0.66 eV (29%)"}, "vibrations": "estimated", "desorption": {"log10_prefactor_per_second_at_400_C": 19.3, "log10_rate_constant_per_second": {"r²SCAN+rVV10": [-1.8, 2.9, 5.9], "rev-vdW-DF2": [7.9, 9.9], "optB88-vdW": [1.1, 5.1, 7.7]}}}, "reactions": "The products of scission of its Mo–Cl bond didn't keep their bonds as DFT relaxed them. The products of an attack at the N that anchors the inhibitor, with a ligand going to the face's Ti were only the bound precursor, with a bridging ligand."}, "SiO₂": "It wasn't calculated, since this layer isn't shown to stay at any of these temperatures, by any of the methods."}, "precursor_on_a_layer_with_one_molecule_missing": {"TiN(100)": {"cell": "1.78 nm², with 214 atoms in the slab and its layer, 2×2 k-points and a cutoff of 510 eV", "not_searched": ["No further reaction was searched, since in the learned potential the precursor reacts freely with the face itself."], "whole_molecule": {"held_by": "bonding of its Cl to the face's Ti", "shortest_distances_Å": {"its Cl to the face's Ti": 2.42}, "height_of_its_Mo_above_the_undisturbed_layer's_highest_heavy_atom_Å": -0.5, "bader_charge_of_the_bound_molecule_e": -1.27, "binding_energy_eV": {"r²SCAN+rVV10": -2.96, "rev-vdW-DF2": -2.1, "optB88-vdW": -2.49, "spread": "0.86 eV (29%)"}, "vibrations": "estimated", "desorption": {"log10_prefactor_per_second_at_400_C": 19.3, "log10_rate_constant_per_second": {"r²SCAN+rVV10": [-8.4, -2.2, 1.7], "rev-vdW-DF2": [-0.2, 4.2, 6.9], "optB88-vdW": [-3.9, 1.3, 4.5], "spread": [8.2, 6.4, 5.2]}}}}, "SiO₂": "It wasn't calculated, since this layer isn't shown to stay at any of these temperatures, by any of the methods."}, "comparison": {"about": "These are calculated steps on ideal slabs, and no forecast of whether or where a film grows, even where the methods agree. A rule that we built on such steps called 22 of 50 published cases of selective deposition rightly (44%), where always saying “no selectivity” gets 25. What follows comes from the same states as the rates above. The precursor's uptake is how often an empty site gains it for at least a second. Where the bound molecule stays that long, every collision is assumed to count, less any that a calculated saddle before that state turns back. Otherwise it's the collisions times the chance of its likeliest reaction that leaves its central atom there. It has a range where a product can fall back or carry that atom off, or where the whole molecule, if it ignored its neighbours, would fill most sites but leaves within a second, as the further step that uses that state up takes a second or no time. Where r²SCAN+rVV10 has a by-product leave within that second, its calculated exit is the further step, and gives no range. By our own criterion the inhibitor stays where a lone molecule takes the layer's form within 100 s at 100 Pa, and then can't return to the gas within a second. A form that loses an H to a metal, or an acidic one to a bare metallic nitride's N or a metal's adsorbed O (whose hop to the metal is assumed), stays instead unless it's over 0.2 eV uphill in free energy, with that H adsorbed or gone as H₂ at 0.1 Pa, and always where we lack the H's energy. The layer is then taken to be complete, unless heat removes one of its molecules, or takes one over the top of a scission on a metal (other than a β hydrogen's), within a second, which may only thin it, and the precursor then has no rate. Nor has it where a form that wouldn't last crosses such a top, or loses one of two fragments other than H, sooner than it returns to the gas. Otherwise, where no form stays the surface is taken to be clean, though a few molecules may still break there, and where only another form does, whose layer wasn't calculated, the precursor has no rate. A layer is full by our own cut-off on what a further molecule gains, and a missing molecule's site is as it was before the inhibitor came. Further bonds, cross-links and reactions of a molecule's leftover ligands are left out, and only a few sorts of loss were searched. A form that has given off a by-product is assumed not to return, though on a hydroxylated oxide it might, by taking a neighbouring OH's proton.", "the_inhibitor's_fate": {"TiN(100)": {"note": "These leave out its decomposition, which has no calculated rate.", "r²SCAN+rVV10": ["stays unless it decomposes", "stays unless it decomposes", "stays unless it decomposes"], "rev-vdW-DF2": ["stays unless it decomposes", "stays but may not fill its layer", "stays but may not fill its layer"], "optB88-vdW": ["stays unless it decomposes", "stays unless it decomposes", "stays unless it decomposes"]}, "SiO₂": {"r²SCAN+rVV10": ["reacts too slowly to stay", "reacts too slowly to stay", "reacts too slowly to stay"], "rev-vdW-DF2": ["reacts too slowly to stay", "reacts too slowly to stay", "reacts too slowly to stay"], "optB88-vdW": ["reacts too slowly to stay", "reacts too slowly to stay", "reacts too slowly to stay"], "HSE06-D3(BJ)": ["reacts too slowly to stay", "reacts too slowly to stay", "reacts too slowly to stay"], "ωB97M-V": ["reacts too slowly to stay", "reacts too slowly to stay", "reacts too slowly to stay"]}}, "log10_of_the_precursor's_uptake_on_TiN(100)_over_that_on_SiO₂": {"without the inhibitor": {"r²SCAN+rVV10": [1.0, 1.8, 2.2], "rev-vdW-DF2": [2.0, 2.5, 2.8], "optB88-vdW": [0.0, 0.4, 1.0], "spread": [2.0, 2.1, 1.8]}}, "at_400_C": {"the inhibitor": "By r²SCAN+rVV10, on TiN(100) the inhibitor stays unless it decomposes, and on SiO₂ it reacts too slowly to stay. On TiN(100) the layer's form lasts only if the H that it loses is carried off. On TiN(100) H₂ removes a better-held molecule of the layer in very roughly 10^3 s (C₄H₄N* + H₂ → pyrrole + H*, +1.1 eV). What that leaves can differ from the calculated gap. On TiN(100) no rate is given for the layer's loss by heat. On SiO₂ the inhibitor's own barrier is rough, as its top is no saddle.", "without the inhibitor": "By r²SCAN+rVV10, on TiN(100) the precursor binds by 6.6 eV and stays, and is assumed to be taken up at every collision, which is an upper limit, as any barrier on its way in is left out. On SiO₂ the precursor is taken up by reacting (O–H* + MoCl₅ → O–MoCl₄* + HCl), at about 10^2 s⁻¹. On SiO₂ that reaction may have an easier way than the one that is given, so the rate may be too low. Its calculated uptake is at least tenfold faster on TiN(100) by r²SCAN+rVV10 and rev-vdW-DF2, but within tenfold on the two by optB88-vdW. It's over 1 s⁻¹ on both by all 3 methods."}}, "run_times": {"about": "Measured hours of all the calculations that this pair draws on, most of which other records share. A card is a GPU.", "programs": ["dft", "dft", "PET-MAD-S 1.6.0", "simple-dftd3 1.7"], "r²SCAN+rVV10": {"core_hours": 1380.49}, "rev-vdW-DF2": {"core_hours": 127.61}, "optB88-vdW": {"core_hours": 140.61}, "HSE06-D3(BJ)": {"core_hours": 10.84, "card_hours": 0.11}, "ωB97M-V": {"core_hours": 13.63, "card_hours": 0.1}, "searches, and other runs": {"core_hours": 446.42, "card_hours": 0.24}}}